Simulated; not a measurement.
{"formula": "Ag2ZnSiTe4", "space_group": "I-4", "property": "point defect", "of": {"defect": "Ag on Zn's site"}, "method": {"name": "r²SCAN+rVV10 supercell at one k-point, searched from several starting structures in PBEsol, corrected for its size, and set against HSE06's band edges", "program": "VASP 6.6.1, with our DFT code for the band edges and the permittivity, and pydefect 0.10.1 for the correction", "known_error": "This sort of defect wasn't checked systematically, but donors' levels deeper than 0.1 eV were 0.4 eV from measured ones on average, and anion vacancies' 0.6 eV; formation energies were 0.5 eV off for Schottky and Frenkel pairs, nearly all in halides, and a like calculation of neutral oxygen vacancies was 0.8 eV off."}, "notes": ["Charges from +3 to −3 were calculated, in a supercell of 48 atoms whose images lie 11.6 Å apart. There, at one mean-value k-point, away from Γ, VASP relaxed 20 defect structures with PBEsol, and then, with r²SCAN+rVV10, the best at each charge that the defect held. A relaxation stops, often at its first step in the second functional, once it is predicted to gain under 4 meV more in the first or 8 meV in the second, and that gain is counted. One that runs out of steps may have up to 50 meV left. The size correction (after Kumagai and Oba) uses a static permittivity of 11.1 to 11.2 by axis.", "Where Ag has a partly filled d or f shell, its levels are less sure, since r²SCAN misplaces such a shell.", "The remaining notes are on the crystal's structure and ground state.", "r²SCAN+rVV10 puts Cu's and Ag's filled d levels too high, so such a compound's gap is typically 0.6 to 1.1 eV too narrow, and can close.", "With spin–orbit coupling a gap in r²SCAN+rVV10 is usually too narrow, so it needn't be nearer the real one than the gap without."], "caution": "Some of these results are doubtful; see the notes after them.", "values": {"host_band_gap_eV": 1.56, "stable_charges": [0, -1], "transition_levels": [{"charges": "0/-1", "above_valence_band_eV": 0.1, "below_conduction_band_eV": 1.46, "kind": "probably a shallow acceptor"}], "formation_energy_with_fermi_level_at_valence_band_top_eV": {"0": 0.63, "-1": 0.73}, "formation_energy_with_fermi_level_in_mid_gap_eV": -0.05, "growth_for_these_energies": {"favours_the_defect": "most", "chemical_potentials_from_elements_at_0_K_eV": {"Ag": -0.13, "Zn": -1.07}, "in_equilibrium_with": ["elemental Te", "solid Si₂Te₃ from our own calculations", "solid Ag₈SiTe₆ from Alexandria"]}, "unpaired_electrons": {"0": 1, "-1": 0}}, "structure": {"cell": {"a": 6.303, "c": 11.82}, "sites": [["Ag", "2a", 0, 0, 0], ["Ag", "2c", 0, 0.5, 0.25], ["Zn", "2b", 0, 0, 0.5], ["Si", "2d", 0, 0.5, 0.75], ["Te", "8g", 0.2242, 0.2593, 0.627]], "relaxed_in": "r²SCAN+rVV10", "starting_structure": "a calculated one, made by putting other elements into a structure from the Materials Project or the Crystallography Open Database and relaxing it with the learned potential PET-OMat"}, "ground_state": {"method": "r²SCAN+rVV10", "program": "our DFT code", "energy_above_hull_meV_per_atom": 0, "magnetic_order": "none"}, "notes_on_the_results": {"notes": ["Aligned by the mean electrostatic potential, HSE06's valence-band top lies 0.28 eV below r²SCAN+rVV10's, and its conduction-band bottom 0.19 eV above r²SCAN+rVV10's, whose gap is 1.08 eV with the supercell's settings. These values leave out spin–orbit coupling, which narrows the ground state's gap by 0.18 eV. Unless it is said below, a deep level stays put while those edges move, so its depth changes by that edge's shift.", "At a charge of 0 the hole has a wide orbital made of the band's own states, so that hole's energy is counted from the valence-band top, and moves with it from r²SCAN to HSE06.", "At a charge of −1, it has 4 Te at 2.73 Å, where Zn had 4 Te at 2.63 Å. At a charge of 0, with one unpaired electron and 42% of the atoms' spin on four Te and one Ag, it has 4 Te at 2.73 Å, where Zn had 4 Te at 2.63 Å.", "With the Fermi level at the valence-band top, the formation energy is 2.01 eV at a charge of +3, 1.31 eV at +2 and 0.85 eV at +1. By these runs those charges are never stable, and in a larger cell the defect may not keep them.", "With the Fermi level less than 0.83 eV below the conduction-band bottom its energy is below zero, so it would form until it had pushed the Fermi level back.", "The level (0/−1) is probably shallow, since nearly all of its depth is the correction for the cell's size. Only the nearest neighbours are listed, so longer bonds may be left out."]}, "run_times": {"this_property": ["Our DFT code, r²SCAN single point, 2 runs (8 atoms): 7 s (36 k-points) and 16 s (200 k-points) on 4 vCPUs (Intel Xeon).", "Our DFT code, r²SCAN single point with band energies, 3 runs (8 atoms): from 10 s (75 k-points, bands at 4 k-points) to 23 s (36 k-points, bands at 62 k-points) on 4 vCPUs (Intel Xeon), summing to 44 s.", "Our DFT code, HSE06 single point with band energies (8 atoms, 75 k-points, bands at 4 k-points): 75 s on 16 vCPUs (Intel Xeon).", "Our DFT code, r²SCAN DFPT Γ-point phonons, permittivity and Born charges with their ground state (8 atoms, 5×5×5 k-mesh, 6×6×6 k-mesh for the field's response in a reduced basis): 12 min on 16 vCPUs (Intel Xeon).", "pydefect, finite-size charge corrections, 22 runs: 1 to 3 s each on 4 vCPUs (Intel Xeon), summing to 45 s.", "Its runs, timed or not, include those on the perfect crystal, and any on an element, but not those behind its hull of competing phases."]}}